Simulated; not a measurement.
{"formula": "C17H18OS2", "space_group": "Iba2", "property": "band gap", "method": {"name": "HSE06, without phonons or spin–orbit coupling, but for the values that name the coupling", "program": "dft", "known_error": "In our tests on crystals of molecules or rare-gas atoms, HSE06's gap was 2 to 4.6 eV narrower than our G₀W₀'s and 3.8 narrower than one measured band gap, though 0.3 above one edge of absorption."}, "notes": ["HSE06's band edges were sought on its k-mesh, at points where the ground state's bands lie at or near their edges, and where its own levels pointed to a narrower gap. So a place that symmetry doesn't fix is usually taken from those bands, and is only rough.", "Coordinates of k are in the reciprocal axes of the conventional cell."], "values": {"band_gap_eV": 4.37, "gap_type": "direct", "valence_top_at": "near k = (0.44, 0, 0)", "conduction_bottom_at": "near k = (0.44, 0, 0)", "least_direct_gap_eV": 4.37, "band_gap_with_spin_orbit_eV": 4.37}, "structure": {"cell": {"a": 8.242, "b": 18.806, "c": 9.752}, "sites": [["C", "4a", 0, 0, 0], ["C", "8c", 0.0258, 0.0676, 0.0803], ["C", "8c", 0.0727, 0.4029, 0.7712], ["C", "8c", 0.0817, 0.3317, 0.7331], ["C", "8c", 0.1154, 0.1248, 0.0028], ["C", "8c", 0.1478, 0.4262, 0.8907], ["C", "8c", 0.1686, 0.2838, 0.8132], ["C", "8c", 0.2329, 0.378, 0.9727], ["C", "8c", 0.2561, 0.1932, 0.4328], ["H", "8c", 0.0062, 0.4402, 0.7078], ["H", "8c", 0.0216, 0.3139, 0.6403], ["H", "8c", 0.0557, 0.1363, 0.9056], ["H", "8c", 0.0802, 0.0558, 0.1798], ["H", "8c", 0.122, 0.1732, 0.0638], ["H", "8c", 0.1419, 0.4816, 0.9204], ["H", "8c", 0.1778, 0.2285, 0.7824], ["H", "8c", 0.1887, 0.2303, 0.496], ["H", "8c", 0.2391, 0.1072, 0.9797], ["O", "4a", 0, 0, 0.375], ["S", "8c", 0.182, 0.0938, 0.6309]], "relaxed_in": "r²SCAN+rVV10", "starting_structure": "a measured one from the Crystallography Open Database"}, "ground_state": {"method": "r²SCAN+rVV10", "program": "dft", "energy_above_hull_meV_per_atom": 147, "band_gap_eV": 3.29, "magnetic_order": "none"}, "notes_on_the_results": {"notes": ["The valence bands are as high at a point near k = (0.4, 0.89, 0), to within 0.01 eV.", "Spin–orbit coupling doesn't change the gap in r²SCAN on this structure, and so is taken not to change HSE06's."]}, "run_times": {"this_property": ["HSE06 single point with band energies (76 atoms, 9 k-points, bands at 9 k-points): 2.2 min on 16 vCPUs (Intel Xeon).", "r²SCAN single point, 2 runs (76 atoms): 14 s (16 k-points) and 30 s (48 k-points) on 16 vCPUs (Intel Xeon).", "r²SCAN single point with band energies, 2 runs (76 atoms, 16 k-points): 15 s (bands at 24 k-points) and 56 s (bands at 47 k-points) on 16 vCPUs.", "r²SCAN+SOC single point with band energies (76 atoms, 16 k-points, with a search for the band edges over many further k-points): 3.1 min on 16 vCPUs (Intel Xeon).", "Together these used 1.9 vCPU-hours.", "Of these, the runs added for a study of the band edges with spin–orbit coupling (methods run: r²SCAN, r²SCAN+SOC) used 81 vCPU-minutes.", "A calculation may also rest on runs that weren't added for it."]}}